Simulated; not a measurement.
{"series": "exchange with a surface group, as the site's atoms change (reaction: P(SiH₃)₃(g) + Cl* → P(SiH₃)₂* + SiH₃Cl(g); crystal: Ge; face: (001)-2×1; cover of the other sites: Cl)", "what_changes": "the site's atoms", "about": "These values are gathered from the members' own records, and the series may have further members that aren't given here. A pair of members is compared in the methods that have both. The methods disagree on it if two put it in opposite orders, each by more than any stated margin, and it's otherwise too close to tell if one is within that margin. Signs are counted likewise. A percentage is null where the mean size is within the margin. Agreement between methods doesn't show that they're right.", "quantities": [{"quantity": "the barrier from the lowest earlier minimum on the surface to the saddle, in eV", "methods_and_checks": ["Plane-wave PAW DFT on slabs in the DFT code, with no zero-point terms. A learned potential proposed the structures, r²SCAN+rVV10 converged them, and any other method is a single point on those. This sort of step hasn't been checked against measurements. Where 17 of our saddles' energies from the gas were set against experiments, mostly for small molecules on silicon and metals, r²SCAN+rVV10 was off by 0.38 eV on average (70% of their mean size), and too low in 16. On the same structures the error was 0.30 eV (55%) in rev-vdW-DF2, 0.28 eV (51%) in RPBE. RPBE has no dispersion term, so can put a state that dispersion binds, as it does a large adsorbed molecule, far too high. The methods' agreement is therefore also counted without it. A value “on a cluster” is a hybrid's on the slab, corrected to the named method on a cluster that is cut from it, and so isn't independent of that hybrid's."], "members": [{"member": "at a surface Ge atom", "note": "Its own record lists a doubt.", "r²SCAN+rVV10": 0.64, "CCSD(T) on a cluster": 0.55, "HSE06-D3(BJ)": 0.49, "rev-vdW-DF2": 0.67, "RPBE": 1.64, "ωB97M-V": 0.57}, {"member": "at a surface Sn atom next to Ge", "r²SCAN+rVV10": 0.75, "CCSD(T) on a cluster": 0.73, "HSE06-D3(BJ)": 0.72, "rev-vdW-DF2": 0.75, "RPBE": 0.82, "ωB97M-V": 0.71}], "agreement": {"margin": 0.03, "all methods but CCSD(T) on a cluster and RPBE": {"on_each_member's_sign": {"agree": 2, "disagree": 0}, "on_each_pair's_order": {"agree": 1, "disagree": 0}}, "all methods": {"on_each_member's_sign": {"agree": 2, "disagree": 0}, "on_each_pair's_order": {"agree": 0, "disagree": 1}}, "HSE06-D3(BJ) against r²SCAN+rVV10": {"on_each_member's_sign": {"agree": 2, "disagree": 0}, "on_each_pair's_order": {"agree": 1, "disagree": 0}, "mean_difference": -0.09, "mean_absolute_difference_as_percent_of_the_mean_size": 12.9, "mean_absolute_difference_in_changes_between_members_as_percent_of_their_mean_size": 109.1}, "rev-vdW-DF2 against r²SCAN+rVV10": {"on_each_member's_sign": {"agree": 2, "disagree": 0}, "on_each_pair's_order": {"agree": 1, "disagree": 0}, "mean_difference": 0.015, "mean_absolute_difference_as_percent_of_the_mean_size": 2.2, "mean_absolute_difference_in_changes_between_members_as_percent_of_their_mean_size": 27.3}, "ωB97M-V against r²SCAN+rVV10": {"on_each_member's_sign": {"agree": 2, "disagree": 0}, "on_each_pair's_order": {"agree": 1, "disagree": 0}, "mean_difference": -0.055, "mean_absolute_difference_as_percent_of_the_mean_size": 7.9, "mean_absolute_difference_in_changes_between_members_as_percent_of_their_mean_size": 27.3}, "CCSD(T) on a cluster against r²SCAN+rVV10": {"on_each_member's_sign": {"agree": 2, "disagree": 0}, "on_each_pair's_order": {"agree": 1, "disagree": 0}, "mean_difference": -0.055, "mean_absolute_difference_as_percent_of_the_mean_size": 7.9, "mean_absolute_difference_in_changes_between_members_as_percent_of_their_mean_size": 63.6}, "RPBE against r²SCAN+rVV10": {"on_each_member's_sign": {"agree": 2, "disagree": 0}, "on_each_pair's_order": {"agree": 0, "disagree": 1}, "mean_difference": 0.535, "mean_absolute_difference_as_percent_of_the_mean_size": 77.0, "mean_absolute_difference_in_changes_between_members_as_percent_of_their_mean_size": 845.5}}}, {"quantity": "the largest rise on the whole way from the reactants to the products, any desorption included, in eV", "methods_and_checks": ["Plane-wave PAW DFT on slabs in the DFT code, with no zero-point terms. A learned potential proposed the structures, r²SCAN+rVV10 converged them, and any other method is a single point on those. This sort of step hasn't been checked against measurements. Where 17 of our saddles' energies from the gas were set against experiments, mostly for small molecules on silicon and metals, r²SCAN+rVV10 was off by 0.38 eV on average (70% of their mean size), and too low in 16. On the same structures the error was 0.30 eV (55%) in rev-vdW-DF2, 0.28 eV (51%) in RPBE. RPBE has no dispersion term, so can put a state that dispersion binds, as it does a large adsorbed molecule, far too high. The methods' agreement is therefore also counted without it. A value “on a cluster” is a hybrid's on the slab, corrected to the named method on a cluster that is cut from it, and so isn't independent of that hybrid's."], "members": [{"member": "at a surface Ge atom", "note": "Its own record lists a doubt.", "r²SCAN+rVV10": 0.64, "CCSD(T) on a cluster": 0.55, "HSE06-D3(BJ)": 0.49, "rev-vdW-DF2": 0.67, "RPBE": 2.4, "ωB97M-V": 0.57}, {"member": "at a surface Sn atom next to Ge", "r²SCAN+rVV10": 0.75, "CCSD(T) on a cluster": 0.73, "HSE06-D3(BJ)": 0.72, "rev-vdW-DF2": 0.75, "RPBE": 1.92, "ωB97M-V": 0.71}], "agreement": {"margin": 0.03, "all methods but CCSD(T) on a cluster and RPBE": {"on_each_member's_sign": {"agree": 2, "disagree": 0}, "on_each_pair's_order": {"agree": 1, "disagree": 0}}, "all methods": {"on_each_member's_sign": {"agree": 2, "disagree": 0}, "on_each_pair's_order": {"agree": 0, "disagree": 1}}, "HSE06-D3(BJ) against r²SCAN+rVV10": {"on_each_member's_sign": {"agree": 2, "disagree": 0}, "on_each_pair's_order": {"agree": 1, "disagree": 0}, "mean_difference": -0.09, "mean_absolute_difference_as_percent_of_the_mean_size": 12.9, "mean_absolute_difference_in_changes_between_members_as_percent_of_their_mean_size": 109.1}, "rev-vdW-DF2 against r²SCAN+rVV10": {"on_each_member's_sign": {"agree": 2, "disagree": 0}, "on_each_pair's_order": {"agree": 1, "disagree": 0}, "mean_difference": 0.015, "mean_absolute_difference_as_percent_of_the_mean_size": 2.2, "mean_absolute_difference_in_changes_between_members_as_percent_of_their_mean_size": 27.3}, "ωB97M-V against r²SCAN+rVV10": {"on_each_member's_sign": {"agree": 2, "disagree": 0}, "on_each_pair's_order": {"agree": 1, "disagree": 0}, "mean_difference": -0.055, "mean_absolute_difference_as_percent_of_the_mean_size": 7.9, "mean_absolute_difference_in_changes_between_members_as_percent_of_their_mean_size": 27.3}, "CCSD(T) on a cluster against r²SCAN+rVV10": {"on_each_member's_sign": {"agree": 2, "disagree": 0}, "on_each_pair's_order": {"agree": 1, "disagree": 0}, "mean_difference": -0.055, "mean_absolute_difference_as_percent_of_the_mean_size": 7.9, "mean_absolute_difference_in_changes_between_members_as_percent_of_their_mean_size": 63.6}, "RPBE against r²SCAN+rVV10": {"on_each_member's_sign": {"agree": 2, "disagree": 0}, "on_each_pair's_order": {"agree": 0, "disagree": 1}, "mean_difference": 1.46, "mean_absolute_difference_as_percent_of_the_mean_size": 210.8, "mean_absolute_difference_in_changes_between_members_as_percent_of_their_mean_size": 536.4}}}, {"quantity": "the saddle's energy from the gas, in eV", "methods_and_checks": ["Plane-wave PAW DFT on slabs in the DFT code, with no zero-point terms. A learned potential proposed the structures, r²SCAN+rVV10 converged them, and any other method is a single point on those. This sort of step hasn't been checked against measurements. Where 17 of our saddles' energies from the gas were set against experiments, mostly for small molecules on silicon and metals, r²SCAN+rVV10 was off by 0.38 eV on average (70% of their mean size), and too low in 16. On the same structures the error was 0.30 eV (55%) in rev-vdW-DF2, 0.28 eV (51%) in RPBE. RPBE has no dispersion term, so can put a state that dispersion binds, as it does a large adsorbed molecule, far too high. The methods' agreement is therefore also counted without it. A value “on a cluster” is a hybrid's on the slab, corrected to the named method on a cluster that is cut from it, and so isn't independent of that hybrid's."], "members": [{"member": "at a surface Ge atom", "note": "Its own record lists a doubt.", "r²SCAN+rVV10": 0.28, "CCSD(T) on a cluster": 0.07, "HSE06-D3(BJ)": -0.03, "rev-vdW-DF2": 0.32, "RPBE": 2.4, "ωB97M-V": 0.06}, {"member": "at a surface Sn atom next to Ge", "r²SCAN+rVV10": 0.2, "CCSD(T) on a cluster": 0.06, "HSE06-D3(BJ)": -0.06, "rev-vdW-DF2": 0.2, "RPBE": 1.92, "ωB97M-V": 0.05}], "agreement": {"margin": 0.03, "all methods but CCSD(T) on a cluster and RPBE": {"on_each_member's_sign": {"agree": 0, "disagree": 1, "too_close_to_tell": 1}, "on_each_pair's_order": {"agree": 0, "disagree": 0, "too_close_to_tell": 1}}, "all methods": {"on_each_member's_sign": {"agree": 0, "disagree": 1, "too_close_to_tell": 1}, "on_each_pair's_order": {"agree": 0, "disagree": 0, "too_close_to_tell": 1}}, "HSE06-D3(BJ) against r²SCAN+rVV10": {"on_each_member's_sign": {"agree": 0, "disagree": 1, "too_close_to_tell": 1}, "on_each_pair's_order": {"agree": 0, "disagree": 0, "too_close_to_tell": 1}, "mean_difference": -0.285, "mean_absolute_difference_as_percent_of_the_mean_size": 118.8, "mean_absolute_difference_in_changes_between_members_as_percent_of_their_mean_size": 62.5}, "rev-vdW-DF2 against r²SCAN+rVV10": {"on_each_member's_sign": {"agree": 2, "disagree": 0}, "on_each_pair's_order": {"agree": 1, "disagree": 0}, "mean_difference": 0.02, "mean_absolute_difference_as_percent_of_the_mean_size": 8.3, "mean_absolute_difference_in_changes_between_members_as_percent_of_their_mean_size": 50.0}, "ωB97M-V against r²SCAN+rVV10": {"on_each_member's_sign": {"agree": 2, "disagree": 0}, "on_each_pair's_order": {"agree": 0, "disagree": 0, "too_close_to_tell": 1}, "mean_difference": -0.185, "mean_absolute_difference_as_percent_of_the_mean_size": 77.1, "mean_absolute_difference_in_changes_between_members_as_percent_of_their_mean_size": 87.5}, "CCSD(T) on a cluster against r²SCAN+rVV10": {"on_each_member's_sign": {"agree": 2, "disagree": 0}, "on_each_pair's_order": {"agree": 0, "disagree": 0, "too_close_to_tell": 1}, "mean_difference": -0.175, "mean_absolute_difference_as_percent_of_the_mean_size": 72.9, "mean_absolute_difference_in_changes_between_members_as_percent_of_their_mean_size": 87.5}, "RPBE against r²SCAN+rVV10": {"on_each_member's_sign": {"agree": 2, "disagree": 0}, "on_each_pair's_order": {"agree": 1, "disagree": 0}, "mean_difference": 1.92, "mean_absolute_difference_as_percent_of_the_mean_size": 800.0, "mean_absolute_difference_in_changes_between_members_as_percent_of_their_mean_size": 500.0}}}, {"quantity": "the adsorption energy, in eV", "methods_and_checks": ["Plane-wave PAW DFT on slabs in the DFT code, with no zero-point terms. A learned potential proposed the structures, r²SCAN+rVV10 converged them, and any other method is a single point on those. This sort of step hasn't been checked against measurements. Where 17 of our saddles' energies from the gas were set against experiments, mostly for small molecules on silicon and metals, r²SCAN+rVV10 was off by 0.38 eV on average (70% of their mean size), and too low in 16. On the same structures the error was 0.30 eV (55%) in rev-vdW-DF2, 0.28 eV (51%) in RPBE. RPBE has no dispersion term, so can put a state that dispersion binds, as it does a large adsorbed molecule, far too high. The methods' agreement is therefore also counted without it. A value “on a cluster” is a hybrid's on the slab, corrected to the named method on a cluster that is cut from it, and so isn't independent of that hybrid's."], "members": [{"member": "at a surface Ge atom", "note": "Its own record lists a doubt.", "r²SCAN+rVV10": -0.36, "CCSD(T) on a cluster": -0.48, "HSE06-D3(BJ)": -0.52, "rev-vdW-DF2": -0.35, "RPBE": 0.76, "ωB97M-V": -0.51}, {"member": "at a surface Sn atom next to Ge", "r²SCAN+rVV10": -0.55, "CCSD(T) on a cluster": -0.67, "HSE06-D3(BJ)": -0.78, "rev-vdW-DF2": -0.55, "RPBE": 1.1, "ωB97M-V": -0.66}], "agreement": {"margin": 0.03, "all methods but CCSD(T) on a cluster and RPBE": {"on_each_member's_sign": {"agree": 2, "disagree": 0}, "on_each_pair's_order": {"agree": 1, "disagree": 0}}, "all methods": {"on_each_member's_sign": {"agree": 0, "disagree": 2}, "on_each_pair's_order": {"agree": 0, "disagree": 1}}, "HSE06-D3(BJ) against r²SCAN+rVV10": {"on_each_member's_sign": {"agree": 2, "disagree": 0}, "on_each_pair's_order": {"agree": 1, "disagree": 0}, "mean_difference": -0.195, "mean_absolute_difference_as_percent_of_the_mean_size": 42.9, "mean_absolute_difference_in_changes_between_members_as_percent_of_their_mean_size": 36.8}, "rev-vdW-DF2 against r²SCAN+rVV10": {"on_each_member's_sign": {"agree": 2, "disagree": 0}, "on_each_pair's_order": {"agree": 1, "disagree": 0}, "mean_difference": 0.005, "mean_absolute_difference_as_percent_of_the_mean_size": 1.1, "mean_absolute_difference_in_changes_between_members_as_percent_of_their_mean_size": 5.3}, "ωB97M-V against r²SCAN+rVV10": {"on_each_member's_sign": {"agree": 2, "disagree": 0}, "on_each_pair's_order": {"agree": 1, "disagree": 0}, "mean_difference": -0.13, "mean_absolute_difference_as_percent_of_the_mean_size": 28.6, "mean_absolute_difference_in_changes_between_members_as_percent_of_their_mean_size": 21.1}, "CCSD(T) on a cluster against r²SCAN+rVV10": {"on_each_member's_sign": {"agree": 2, "disagree": 0}, "on_each_pair's_order": {"agree": 1, "disagree": 0}, "mean_difference": -0.12, "mean_absolute_difference_as_percent_of_the_mean_size": 26.4, "mean_absolute_difference_in_changes_between_members_as_percent_of_their_mean_size": 0.0}, "RPBE against r²SCAN+rVV10": {"on_each_member's_sign": {"agree": 0, "disagree": 2}, "on_each_pair's_order": {"agree": 0, "disagree": 1}, "mean_difference": 1.39, "mean_absolute_difference_as_percent_of_the_mean_size": 304.4, "mean_absolute_difference_in_changes_between_members_as_percent_of_their_mean_size": 278.9}}}, {"quantity": "the reaction energy, in eV", "methods_and_checks": ["Plane-wave PAW DFT on slabs in the DFT code, with no zero-point terms. A learned potential proposed the structures, r²SCAN+rVV10 converged them, and any other method is a single point on those. This sort of step hasn't been checked against measurements. Where 17 of our saddles' energies from the gas were set against experiments, mostly for small molecules on silicon and metals, r²SCAN+rVV10 was off by 0.38 eV on average (70% of their mean size), and too low in 16. On the same structures the error was 0.30 eV (55%) in rev-vdW-DF2, 0.28 eV (51%) in RPBE. RPBE has no dispersion term, so can put a state that dispersion binds, as it does a large adsorbed molecule, far too high. The methods' agreement is therefore also counted without it. A value “on a cluster” is a hybrid's on the slab, corrected to the named method on a cluster that is cut from it, and so isn't independent of that hybrid's."], "members": [{"member": "at a surface Ge atom", "note": "Its own record lists a doubt.", "r²SCAN+rVV10": -0.56, "CCSD(T) on a cluster": -0.83, "HSE06-D3(BJ)": -0.73, "rev-vdW-DF2": -0.52, "RPBE": 0.43, "ωB97M-V": -0.76}, {"member": "at a surface Sn atom next to Ge", "r²SCAN+rVV10": -0.53, "HSE06-D3(BJ)": -0.68, "rev-vdW-DF2": -0.55, "RPBE": 0.07, "ωB97M-V": -0.67}], "agreement": {"margin": 0.03, "all methods but CCSD(T) on a cluster and RPBE": {"on_each_member's_sign": {"agree": 2, "disagree": 0}, "on_each_pair's_order": {"agree": 0, "disagree": 0, "too_close_to_tell": 1}}, "all methods": {"on_each_member's_sign": {"agree": 0, "disagree": 2}, "on_each_pair's_order": {"agree": 0, "disagree": 1}}, "HSE06-D3(BJ) against r²SCAN+rVV10": {"on_each_member's_sign": {"agree": 2, "disagree": 0}, "on_each_pair's_order": {"agree": 0, "disagree": 0, "too_close_to_tell": 1}, "mean_difference": -0.16, "mean_absolute_difference_as_percent_of_the_mean_size": 29.4, "mean_absolute_difference_in_changes_between_members_as_percent_of_their_mean_size": 66.7}, "rev-vdW-DF2 against r²SCAN+rVV10": {"on_each_member's_sign": {"agree": 2, "disagree": 0}, "on_each_pair's_order": {"agree": 0, "disagree": 0, "too_close_to_tell": 1}, "mean_difference": 0.01, "mean_absolute_difference_as_percent_of_the_mean_size": 5.5, "mean_absolute_difference_in_changes_between_members_as_percent_of_their_mean_size": 200.0}, "ωB97M-V against r²SCAN+rVV10": {"on_each_member's_sign": {"agree": 2, "disagree": 0}, "on_each_pair's_order": {"agree": 0, "disagree": 0, "too_close_to_tell": 1}, "mean_difference": -0.17, "mean_absolute_difference_as_percent_of_the_mean_size": 31.2, "mean_absolute_difference_in_changes_between_members_as_percent_of_their_mean_size": 200.0}, "RPBE against r²SCAN+rVV10": {"on_each_member's_sign": {"agree": 0, "disagree": 2}, "on_each_pair's_order": {"agree": 0, "disagree": 0, "too_close_to_tell": 1}, "mean_difference": 0.795, "mean_absolute_difference_as_percent_of_the_mean_size": 145.9, "mean_absolute_difference_in_changes_between_members_as_percent_of_their_mean_size": 1300.0}}}]}